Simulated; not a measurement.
{"formula": "CrF2", "space_group": "P2_1/c", "property": "relaxed structure and ground state", "method": {"name": "PBEsol", "program": "VASP 6.6.1", "in_general": "The crystal is relaxed with density functional theory in VASP, a plane-wave PAW code, using PBEsol, a GGA functional, with spin. DFT starts from a learned potential's guess (PET-MAD or PET-OMat) where that lies near the starting structure, and from the starting structure too where the guess goes far. A few collinear magnetic orders are tried wherever a moment survives, and the relaxation keeps the starting symmetry unless such an order lowers it. All this is at 0 K, for perfectly ordered crystals, without zero-point energy, spin–orbit coupling, a Hubbard U or long-range dispersion forces. VASP gives the energies, forces and stresses, and our own optimiser moves the atoms and the cell, with the stress corrected for the finite cutoff."}, "structure": {"cell": {"a": 3.612, "b": 4.601, "c": 5.447, "beta": 120.45}, "sites": [["Cr", "2a", 0, 0, 0], ["F", "4e", 0.2414, 0.1978, 0.7927]], "relaxed_in": "PBEsol", "starting_structure": "a measured one from the Crystallography Open Database", "before_relaxation": {"space_group": "P2_1/c", "cell": {"a": 3.505, "b": 4.718, "c": 5.561, "beta": 122.27}, "sites": [["Cr", "2a", 0, 0, 0], ["F", "4e", 0.253, 0.203, 0.797]]}}, "values": {"volume_Å3_per_atom": 13.01, "density_g_per_cm3": 3.83, "formation_energy_eV_per_atom": -2.119, "band_gap_eV": 1.0, "least_direct_gap_eV": 1.15, "magnetic_order": "antiferromagnetic", "net_spin_moment_μB_per_formula_unit": 0.0, "largest_atomic_spin_moment_μB": 3.0}, "measured": ["Measured at an unlisted temperature: a = 3.505 Å, b = 4.718 Å, c = 5.561 Å and β = 122.27° (Wyckoff, Crystal Structures, volume 1, 1963; COD 9009095). The relaxed volume is 0.4% larger. In the measured cell, the relaxed fractional coordinates put every atom within 0.05 Å of its measured place."], "notes_on_the_results": {"notes": ["Relaxed CrF₂: space group P2_1/c, 6 atoms in the primitive cell, 13.01 Å³ per atom, 3.83 g/cm³", "Neighbours: Cr has 6 F (4 at 1.96 and 2 at 2.54 Å). F has 3 Cr (2 at 1.96 and 1 at 2.54 Å, the nearest two 131° apart). The shortest Cr–Cr distance is 3.56 Å.", "The strongest bonds, judged by their lengths, form layers, but the longer bonds between those, of which the shortest is Cr–F at 2.54 Å, add up to enough for the network to count as three-dimensional. They wouldn't if all were about 0.1 Å longer, so calling it three-dimensional says little about how firmly the layers hold.", "Formation energy: −2.119 eV per atom, from bcc Cr (space group Im-3m) and F₂ molecules.", "Magnetism: antiferromagnetic, with no net moment. Spins are opposed in half of the Cr–Cr pairs at 3.56 Å and in none at 3.61 Å. The spins form alternating (011) layers, 3.3 Å apart. The moments within atomic spheres, whose radii are about 0.4 of each atom's shortest bond and so grow with it, are Cr ±3.00 and ±2.97 μB.", "This is the lowest state found from 11 collinear starts. On the structure relaxed from parallel spins, rougher runs with fewer k-points give the states these energies in meV per Cr, by the share of Cr–Cr pairs that are opposed: this order (1/3 at 3.58 Å, all at 4.63 Å and all at 4.78 Å), −4.0; 1/3 at 3.58 Å, half at 4.63 Å and all at 4.78 Å, −1.3; 2/3 at 3.58 Å, none at 4.63 Å and none at 4.78 Å, −0.9; 1/3 at 3.58 Å, none at 4.63 Å and all at 4.78 Å, −0.8; parallel, 0; all at 3.58 Å, none at 4.63 Å and all at 4.78 Å, +4.5. With each relaxed and with the full k-points, this state lies 2.4 meV per Cr below parallel spins. The list leaves out further states, from −0.2 up.", "This order strains the crystal by up to 0.3%, which is averaged out in the structure above.", "Band gap (PBEsol): 1.00 eV, indirect. The least direct gap is 1.15 eV. That is in the zone of the magnetic cell, which is twice as large as the crystal's primitive cell and folds its bands."]}, "run_times": {"this_calculation": ["VASP, PBEsol single point, 18 runs (spin-polarised): from 20 s (6 atoms, 60 k-points, light settings) to 77 s (6 atoms, 320 k-points) on 16 vCPUs, summing to 14 min.", "VASP, PBEsol single point (24 atoms, 32 k-points, spin-polarised, light settings): 3.8 min on 32 vCPUs (AMD EPYC).", "The learned potential PET-OMat, finite-difference Hessian to precondition DFT's relaxation, 4 runs: from 7 s (6 atoms) to 10 s (12 atoms) on 4 vCPUs (AMD EPYC), summing to 36 s.", "VASP, PBEsol relaxation, 4 runs (spin-polarised): from 2.3 min (6 atoms, 270 k-points, 3 steps) to 9.6 min (12 atoms, 135 k-points, 3 steps) on 16 vCPUs (AMD EPYC), summing to 18 min.", "VASP, PBEsol single point with band energies (12 atoms, 135 k-points, bands at 327 k-points, spin-polarised): 13 min on 16 vCPUs (AMD EPYC).", "Together these used 14 vCPU-hours."]}}